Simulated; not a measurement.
{"formula": "Ge2TeSe", "space_group": "Pm", "property": "point defect", "of": {"defect": "N on Se's site"}, "method": {"name": "HSE06 supercell at one k-point, with the atoms held where r²SCAN+rVV10 left them after a search in PBEsol, and corrected for its size", "program": "VASP 6.6.1, with our DFT code for the band gap and the permittivities, and pydefect 0.10.1 for the correction", "known_error": "Only two deep acceptors' levels were checked, which were 0.06 and 0.13 eV deeper than measured; those tests had no host whose gap r²SCAN closes."}, "notes": ["Charges from +1 to −1 were calculated, in a supercell of 48 atoms whose images lie 11.1 Å apart. There, at one mean-value k-point, away from Γ, VASP relaxed six defect structures with PBEsol, and then, with r²SCAN+rVV10, the best at each charge that the defect held. A relaxation stops, often at its first step in the second functional, once it is predicted to gain under 4 meV more in the first or 8 meV in the second, and that gain is counted. One that runs out of steps may have up to 50 meV left. The size correction (after Kumagai and Oba) uses a static permittivity of 37 to 99 by axis, from our DFT code's perturbation theory with r²SCAN. That functional gives this crystal next to no gap, so the permittivity is a rough one, from a coarse k-mesh that avoids the points of high symmetry.", "A shallow level's depth isn't the hybrid's own, since the model takes its mass and permittivity from the study in r²SCAN."], "caution": "Some of these results are doubtful; see the notes after them.", "structure": {"cell": {"a": 4.276, "b": 4.045, "c": 5.91, "beta": 94.32}, "sites": [["Ge", "1a", 0, 0, 0], ["Ge", "1b", 0.4645, 0.5, 0.4688], ["Te", "1a", 0.9223, 0, 0.5162], ["Se", "1b", 0.3965, 0.5, 0.03]], "relaxed_in": "r²SCAN+rVV10", "starting_structure": "an ordered model of a disordered alloy, made by putting other elements into a structure from the Materials Project or the Crystallography Open Database and relaxing it with the learned potential PET-OMat"}, "values": {"host_band_gap_eV": 0.2, "stable_charges": [0, -1], "transition_levels": [{"charges": "0/-1", "above_valence_band_eV": 0.0, "below_conduction_band_eV": 0.2, "kind": "shallow acceptor"}]}, "ground_state": {"method": "r²SCAN+rVV10", "program": "our DFT code", "energy_above_hull_meV_per_atom": 58, "magnetic_order": "none"}, "notes_on_the_results": {"notes": ["VASP then ran HSE06 on two of the defect's structures and on the perfect cell, with the atoms held. Those are the states that were stable in r²SCAN or might become so, and the hybrid hasn't tested any other charge. The valence-band top is the perfect cell's highest level, moved by r²SCAN's step from its k-point to the true top, and the gap of 0.2 eV is HSE06's by our DFT code. Spin–orbit coupling is left out, and may narrow that gap by up to a few tenths of an eV.", "As the Fermi level rises through the gap, the defect's charge goes from 0 to −1. (0/−1) is shallow: no deeper state of its hole was found, and a hydrogen-like model with a calculated band mass of 0.11 free-electron masses binds it by under 0.01 eV. No positive state was found to be stable in the gap.", "Counting from the valence-band top, the study from r²SCAN+rVV10's energies, in the same gap, has (0/−1) shallow, under 0.01 eV from the valence-band top by a hydrogen-like model.", "At a charge of −1, it has 3 Ge at 1.91 to 1.95 Å, where Se had 3 Ge at 2.59 to 2.64 Å, and lies 0.8 Å off the site.", "In HSE06 some of the charge is in a band at a charge of 0, so that state is left out.", "These further numbers aren't settled. A state at a charge of 0 isn't counted, since some of the charge is in a band. If it is counted, then by HSE06's own states, at 0 and −1, (0/−1) lies 0.30 eV inside the valence band. The energy of so spread a hole depends on the cell. At its one k-point, the perfect crystal's highest filled level lies 0.47 eV below the valence-band top, and the hole gains up to 0.11 eV by exchange with itself.", "With so narrow a gap in r²SCAN the bands are far from parabolic, so the band mass is rough, and so is a shallow level's depth. Only the nearest neighbours are listed, so longer bonds may be left out.", "In r²SCAN+rVV10 the crystal's bands meet or nearly do, so its step to the valence-band top is rough.", "The remaining notes are on the crystal's structure and ground state.", "The ground state's bands, in r²SCAN+rVV10, touch or overlap only slightly, and that functional can close a real gap."]}, "run_times": {"this_property": ["Our DFT code, r²SCAN single point, 2 runs (4 atoms): 5 s (90 k-points) and 8 s (350 k-points) on 4 vCPUs (AMD EPYC).", "Our DFT code, r²SCAN single point with band energies, 6 runs (4 atoms): from 6 s (216 k-points, bands at 20 k-points) to 15 s (216 k-points, bands at 339 k-points) on 4 vCPUs (AMD EPYC), summing to 53 s.", "Our DFT code, r²SCAN single point with band energies (4 atoms, 216 k-points, bands at 2,024 k-points): 24 s on 16 vCPUs (AMD EPYC).", "Our DFT code, HSE06 single point with band energies, 4 runs (4 atoms, 168 k-points): from 54 s (bands at 3 k-points) to 3.1 min (bands at 9 k-points) on 16 vCPUs, summing to 6.4 min.", "Our DFT code, r²SCAN DFPT permittivity and Born charges with their ground state (4 atoms, 72 k-points): 79 s on 4 vCPUs (AMD EPYC).", "Our DFT code, r²SCAN DFPT Γ-point phonons with their ground state (4 atoms, 72 k-points): 3.1 min on 4 vCPUs (AMD EPYC).", "pydefect, finite-size charge corrections, 6 runs: 2 to 3 s each on 4 vCPUs, summing to 16 s.", "Its runs, timed or not, include those on the perfect crystal, and the semilocal search for the defect's structures."]}}